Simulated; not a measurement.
{"formula": "La2TiPd3Sn4", "space_group": "P-4m2", "property": "orbital make-up of the electronic states", "method": {"name": "r²SCAN, with Löwdin's projections of the states", "program": "our DFT code", "known_error": "In our tests on 61 crystals, our DFT code and VASP agreed within 0.05 eV on a centre and 1 point on a share nine times in ten, but another choice of orbitals often changes a share by 10 to 60% of itself, and typically moves a centre by 0.1 eV, or by 0.3 for an early metal's d and 0.7 for a metal's p."}, "notes": ["Our DFT code projects the states on free atoms' orbitals, made orthogonal by Löwdin's method, and our own script averages over energy, so counts and shares are approximate.", "A shell's centre is the mean energy of the middle 80% of its filled states, over all its element's atoms, and its marks are the means around their 10% and 90% points. Its count includes its share of the bonds, so a formally empty shell has one too.", "Energies are from the Fermi level, and states are counted down to −12 eV, or −17 for La 5d, Ti 3d, Sn 5s and Sn 5p. A shell may have gaps between its marks, so its centre is a mean and needn't be a level. Weight in a distant band can pull a mark far out, and the centre too.", "Densities of states are of both spins, and are converged to about 5%, except beside narrow peaks and in dips. Those at the Fermi level are averaged over about 0.1 eV, so beside a steep edge they take in its tail.", "The rest of the states lies in shells that aren't named, such as most elements' outer s, or in no orbital, as between the atoms. Most metals' empty p shells aren't projected on, so their neighbours' counts and shares take in part of that weight.", "The d shell of La is wide enough to take in part of the neighbours' states, so its weight in the filled states and at the Fermi level can be too high.", "The f shell of La is empty in the free atom, so its count is mixed in from other states, and its weight in the filled states and at the Fermi level depends much on the projection.", "These states are calculated without spin–orbit coupling, which would split Sn 5p."], "caution": "The crystal's structure or ground state is in some doubt; see the notes after the results.", "structure": {"cell": {"a": 4.472, "c": 11.55}, "sites": [["La", "2g", 0, 0.5, 0.2542], ["Ti", "1a", 0, 0, 0], ["Pd", "1b", 0.5, 0.5, 0], ["Pd", "2g", 0, 0.5, 0.6311], ["Sn", "1c", 0.5, 0.5, 0.5], ["Sn", "1d", 0, 0, 0.5], ["Sn", "2g", 0, 0.5, 0.8617]], "relaxed_in": "r²SCAN", "starting_structure": "a calculated one from the Alexandria database"}, "values": {"filled_shells": {"La 5d": {"electrons_per_atom": 2.0, "centre_eV": -2.18, "lower_mark_eV": -6.4, "upper_mark_eV": -0.4}, "La 4f": {"electrons_per_atom": 0.2, "centre_eV": -1.46, "lower_mark_eV": -4.3, "upper_mark_eV": -0.2}, "Ti 3d": {"electrons_per_atom": 2.7, "centre_eV": -1.22, "lower_mark_eV": -3.9, "upper_mark_eV": -0.2}, "Pd 4d": {"electrons_per_atom": 9.3, "centre_eV": -3.31, "lower_mark_eV": -4.5, "upper_mark_eV": -1.8}, "Sn 5s": {"electrons_per_atom": 1.4, "centre_eV": -7.6, "lower_mark_eV": -9.5, "upper_mark_eV": -2.9}, "Sn 5p": {"electrons_per_atom": 2.9, "centre_eV": -2.66, "lower_mark_eV": -5.5, "upper_mark_eV": -0.6}}, "states_at_the_fermi_level_per_eV_per_atom": 0.42, "mean_states_per_eV_per_atom_in_ranges_from_the_fermi_level": {"−1.5 to 0 eV": 0.71, "−0.3 to 0 eV": 0.58, "0 to 0.3 eV": 0.31, "0 to 1.5 eV": 0.62}, "shares_at_the_fermi_level_percent": {"Sn 5p": 28, "Ti 3d": 26, "La 5d": 21, "Pd 4d": 14, "La 4f": 3, "Sn 5s": 3, "the rest": 5}, "states_at_the_fermi_level_per_eV_per_atom_of_its_element": {"La 5d": 0.44, "La 4f": 0.068, "Ti 3d": 1.09, "Pd 4d": 0.2, "Sn 5s": 0.028, "Sn 5p": 0.29}}, "ground_state": {"method": "r²SCAN", "program": "our DFT code", "energy_above_hull_meV_per_atom": 47, "magnetic_order": "antiferromagnetic"}, "notes_on_the_results": {"notes": ["Within 1.5 eV of the Fermi level the density of states, per eV and atom and averaged over about 0.1 eV, is highest (0.96) at −1.35 eV. It stays above half of that from −2.03 to −0.03 eV, which reaches beyond those 1.5 eV. Within 1.5 eV of the Fermi level it is lowest (0.28) at +0.15 eV.", "The remaining notes are on the crystal's structure and ground state.", "Only some starts reach its moments, and DFT often gives such a metal moments that the real one lacks, so this one's may not be real."]}, "run_times": {"this_property": ["Our DFT code, r²SCAN single point with density of states (20 atoms, 108 k-points, 726-point k-mesh for the density of states, spin-polarised): 2.8 min on 16 vCPUs (AMD EPYC)."]}}